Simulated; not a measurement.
{"formula": "LiMg2RuH7", "space_group": "P6_3/mmc", "property": "point defect", "of": {"defect": "Ru vacancy"}, "method": {"name": "r²SCAN supercell at one k-point, searched from several starting structures in PBEsol, corrected for its size, and set against HSE06's band edges", "program": "VASP 6.6.1, with our DFT code for the band edges and the permittivity, and pydefect 0.10.1 for the correction"}, "notes": ["Charges from +2 to −2 were calculated, in a supercell of 88 atoms whose images lie 9.4 Å apart. There, at one mean-value k-point, away from Γ, VASP relaxed 27 defect structures with PBEsol, and then, with r²SCAN, the best at each charge that the defect held. A relaxation stops, often at its first step in the second functional, once it is predicted to gain under 4 meV more in the first or 8 meV in the second, and that gain is counted. One that runs out of steps may have up to 50 meV left. The size correction (after Kumagai and Oba) uses a static permittivity of 6 to 22 by axis.", "At a charge of 0 or above, the vacancy's holes can bond the anions around it in many ways. So further starting structures brought those anions together, or moved one towards the empty site. The most promising new structures, if any, were also relaxed in r²SCAN, and count where it finds them clearly lower. A still lower one isn't ruled out.", "Only the nearest neighbours are listed, so longer bonds may be left out. In such a compound of Ru, HSE06's gap may be too wide as well as too narrow, and the levels' depths err with it. The edges' error also passes into the formation energies of charged states, and of those with a shallow or localised carrier.", "The remaining notes are on the crystal's structure and ground state.", "The gap in r²SCAN is typically 20 to 30% too narrow, by our tests."], "caution": "Some of these results are doubtful; see the notes after them.", "structure": {"cell": {"a": 4.676, "c": 10.605}, "sites": [["Li", "2b", 0, 0, 0.25], ["Mg", "4f", "1/3", "2/3", 0.0755], ["Ru", "2a", 0, 0, 0], ["H", "2c", "1/3", "2/3", 0.25], ["H", "12k", 0.1658, 0.3316, 0.5951]], "relaxed_in": "r²SCAN", "starting_structure": "a measured one, of the deuterated compound, from the Crystallography Open Database"}, "values": {"host_band_gap_eV": 4.54, "stable_charges": [2, 0, -2], "further_charges_may_be_stable": true, "transition_levels": [{"charges": "+2/0", "above_valence_band_eV": 2.81, "below_conduction_band_eV": 1.74}, {"charges": "0/-2", "above_valence_band_eV": 3.53, "below_conduction_band_eV": 1.01}], "formation_energy_with_fermi_level_at_valence_band_top_eV": {"+2": -2.5, "0": 3.11, "-2": 10.18}, "formation_energy_with_fermi_level_in_mid_gap_eV": 2.04, "growth_for_these_energies": {"chemical_potentials_from_elements_at_0_K_eV": {"Ru": -1.02}, "in_equilibrium_with": ["elemental Mg", "solid LiH from the Materials Project", "solid Mg₂RuH₄ from the Materials Project"]}, "opposite_growth": {"chemical_potentials_from_elements_at_0_K_eV": {"Ru": -0.77}, "in_equilibrium_with": ["solid LiH from the Materials Project", "solid Mg₂RuH₄ from the Materials Project", "solid Li₄RuH₆ from the Materials Project"], "adds_to_formation_energy_eV": 0.25}}, "ground_state": {"method": "r²SCAN", "program": "our DFT code", "energy_above_hull_meV_per_atom": 0, "magnetic_order": "none"}, "notes_on_the_results": {"notes": ["Aligned by the mean electrostatic potential, HSE06's valence-band top lies 0.70 eV below r²SCAN's, and its conduction-band bottom 0.34 eV above r²SCAN's, whose gap is 3.51 eV with the supercell's settings. Unless it is said below, a deep level stays put while those edges move, so its depth changes by that edge's shift.", "The level (+2/0) takes more than one electron at once (negative U), and there the charge +1 lies 1.09 eV higher. The level (0/−2) takes more than one electron at once (negative U), and there the charge −1 lies 1.57 eV higher.", "At a charge of −2, its 6 nearest H (at first 1.68 Å away) move about 0.1 Å outwards. At a charge of 0, one H atom nearby moves 1.6 Å, and then has 1 H at 0.78 Å, while 2 other H atoms move 1.3 Å. At a charge of +2, one H atom nearby moves 3.0 Å away from the site, and then has 1 Ru at 1.61 Å and 3 H at 1.67 to 1.82 Å, while 3 other H atoms move 1.6 to 2.4 Å, and two H have formed a bond of 0.78 Å.", "By these energies the crystal can't form from H₂ at 1000 K and 1 bar (−0.71 eV for H), so the growth that needs the least of that gas is taken, whether or not it is the best.", "With the Fermi level at the valence-band top, Mg on Ru's site and a distant vacancy of Mg together cost 0.8 eV less, so there this vacancy may turn into such a pair.", "With the Fermi level at the valence-band top, the formation energy is 1.39 eV at a charge of +1 and 8.22 eV at −1. By these runs those charges are never stable.", "With the Fermi level less than 1.25 eV above the valence-band top its energy is below zero, so it would form until it had pushed the Fermi level back."], "on_the_method": {"known_error": "This sort of defect wasn't checked systematically, but donors' levels deeper than 0.1 eV were 0.4 eV from measured ones on average, and anion vacancies' 0.6 eV; formation energies were 0.5 eV off for Schottky and Frenkel pairs, nearly all in halides, and a like calculation of neutral oxygen vacancies was 0.8 eV off."}}, "run_times": {"this_property": ["Our DFT code, r²SCAN single point (22 atoms, 75 k-points): 7 s on 4 vCPUs (Intel Xeon).", "Our DFT code, HSE06 single point with band energies (22 atoms, 32 k-points, bands at 1 k-point): 15 s on 16 vCPUs (Intel Xeon).", "Our DFT code, r²SCAN single point with band energies (22 atoms, 108 k-points, bands at 4 k-points): 9 s on 4 vCPUs (Intel Xeon).", "Our DFT code, r²SCAN DFPT Γ-point phonons, permittivity and Born charges with their ground state (22 atoms, 75 k-points, further k-points of its own for the field's response): 27 s on 16 vCPUs (AMD EPYC).", "pydefect, finite-size charge corrections, 26 runs: 2 to 4 s each on 4 vCPUs, summing to 78 s.", "Its runs, timed or not, include those on the perfect crystal, and any on an element, but not those behind its hull of competing phases."]}}